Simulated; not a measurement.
{"formula": "Ba2ScSnSe5", "space_group": "Cmc2_1", "property": "electric field gradients and quadrupole couplings", "method": {"name": "r²SCAN+rVV10", "program": "dft", "known_error": "In our tests on 74 crystals, 83 quadrupole couplings of various elements lay typically 10% from the measured ones, and within 25% four times in five, though small ones can be far off."}, "notes": ["The gradients are for atoms at rest. Vzz is the tensor's principal value of largest size. A coupling is the size of eQVzz/h, for the isotope's tabulated quadrupole moment Q (Stone, IAEA, INDC(NDS)-0833, 2021). A site's number counts its element's sites in the structure's order.", "Spin–orbit coupling is left out, which can move the gradients at and beside Sn. In our tests it moved some heavy elements' by next to nothing, and Bi's in Bi₂Se₃ by over half."], "caution": "Some of these results are doubtful; see the notes after them.", "structure": {"cell": {"a": 4.282, "b": 18.288, "c": 13.31}, "sites": [["Ba", "4a", 0, 0.1148, 0], ["Ba", "4a", 0, 0.1402, 0.372], ["Sc", "4a", 0, 0.2111, 0.6608], ["Sn", "4a", 0, 0.4578, 0.2365], ["Se", "4a", 0, 0.0568, 0.6167], ["Se", "4a", 0, 0.2871, 0.0322], ["Se", "4a", 0, 0.3167, 0.3016], ["Se", "4a", 0, 0.3537, 0.6831], ["Se", "4a", 0, 0.4906, 0.9212]], "relaxed_in": "r²SCAN+rVV10", "starting_structure": "a calculated one from the Alexandria database"}, "values": {"sites": {"Ba1": {"Vzz_1e21_V_per_m2": -8.82, "asymmetry": 0.31, "isotope": "137Ba", "quadrupole_coupling_size_MHz": 50.3, "highest_NQR_line_MHz": 25.6}, "Ba2": {"Vzz_1e21_V_per_m2": 3.73, "asymmetry": 0.47, "isotope": "137Ba", "quadrupole_coupling_size_MHz": 21.3, "highest_NQR_line_MHz": 11.0}, "Sc": {"Vzz_1e21_V_per_m2": 1.67, "asymmetry": 0.65, "Vzz_axis": "at 86° to its shortest bond (to Se)", "isotope": "45Sc", "quadrupole_coupling_size_MHz": 8.9, "highest_NQR_line_MHz": 1.82}, "Sn": {"Vzz_1e21_V_per_m2": -10.3, "asymmetry": 0.88}, "Se1": {"Vzz_1e21_V_per_m2": -19.7, "asymmetry": 0.9}, "Se2": {"Vzz_1e21_V_per_m2": -8.01, "asymmetry": 0.98}, "Se3": {"Vzz_1e21_V_per_m2": 11.8, "asymmetry": 0.67}, "Se4": {"Vzz_1e21_V_per_m2": -4.44, "asymmetry": 0.86}, "Se5": {"Vzz_1e21_V_per_m2": 28.9, "asymmetry": 0.13}}}, "ground_state": {"method": "r²SCAN+rVV10", "program": "dft", "energy_above_hull_meV_per_atom": 73, "magnetic_order": "none"}, "notes_on_the_results": {"notes": ["At Ba1, Ba2, Sn, Se1, Se2, Se3, Se4 and Se5, a coarser mesh of k-points may change the gradient by up to a quarter, or by 0.04 × 10²¹ V/m² where it is small.", "Where the asymmetry is near 1, Vzz's sign and axis say little."]}, "run_times": {"this_property": ["r²SCAN+rVV10 single point with electric field gradients, 2 runs (18 atoms): 51 s (180 k-points) and 88 s (432 k-points) on 16 vCPUs (AMD EPYC)."]}}